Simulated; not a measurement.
{"material": "amorphous B₅₅Si₂₄N₂₁ at 2.446 g/cm³", "family": "covalent amorphous films", "design": {"base": "B", "second": "N", "second_percent": 21, "third": "Si", "third_percent": 24, "fourth": null, "fourth_percent": 0, "packing": 91}, "nominal_atomic_percent": {"B": 55.0, "N": 21.0, "Si": 24.0}, "method": "One cell of this glass, which learned potentials quenched from the melt and DFT then relaxed. One cell's values scatter about the glass's. Springs hindered gas molecules from forming while it was hot, and where there is Si they also hinder any O from bonding to C or H. The density is an input. So fast a quench leaves far more dangling bonds than a real film has, and the composition may really crystallise or unmix. VASP then calculated the cells in r²SCAN+rVV10 at one k-point, without spin. A cell counts as relaxed if no force is over 0.15 eV/Å. A learned potential proposes how the ions follow a strain or a field, and directions in which it slides are pinned. That can leave one cell's modulus a fifth too high. The moduli are Voigt's averages, an upper bound. Neighbours are counted within 0.4 Å of the sum of their covalent radii but not across four-membered rings, and their means are over the atoms other than hydrogen. The mean bond length averages each kind of bond's median, and leaves out bonds to hydrogen. The formation energy is from the elements' crystals and molecules, whose runs had their own cutoff and k-meshes, with no correction. The electrons' responses are plain r²SCAN's. The spectrum is of independent electrons on a finer mesh, with the empty bands raised by HSE06's shift. The index is at 633 nm, from ε∞ in a finite field, with that spectrum's dispersion. A defect's absorption can pull a cell's index below √ε∞.", "check_against_measurements": {"summary": "Against measurements on deposited films, at their measured densities, this method's mean error, and its root-mean-square error in a change, were: Young's modulus 15% high and 31% (9 cases, and 4 with no value); index 31% high and 76% (10 cases, and 7 with no value); dielectric constant κ 4% low and 23% (13 cases, and 1 with no value). Over amorphous materials of all sorts, they were 1% high and 2% for 50 bond lengths, and 1% high and 13% for 53 coordination numbers. The index did no better than predicting no change. No formation energy or thermal conductivity was compared.", "properties": {"Young's modulus": {"bar": "missed, with an error in a change of 31%, against a bar of 22% and 143% for predicting no change", "least_change_taken_as_resolved": "37%"}, "dielectric constant κ": {"bar": "missed, with an error in a change of 23%, against a bar of 15% and 40% for predicting no change", "least_change_taken_as_resolved": "27%"}, "mean bond length": {"bar": "missed, with an error in a change of 2.7% among films, against a bar of 2% and 22% for predicting no change", "least_change_taken_as_resolved": "4%"}, "mean coordination number": {"bar": "missed, with an error in a change of 13% (15% among films), against a bar of 10% and 69% for predicting no change", "least_change_taken_as_resolved": "17%"}}, "failed": {"refractive index": "an error in a change of 76%, against a bar of 3.5% and 18% for predicting no change"}}, "caution": "Some of these results are doubtful; see the notes after them.", "atoms_in_the_cell": {"B": 55, "N": 21, "Si": 24}, "density_g_per_cm3": 2.446, "youngs_modulus_gpa": 230.524, "mean_coordination": 4.48, "mean_bond_length_angstrom": 1.828, "formation_energy_ev_per_atom": -0.182, "pressure_gpa": -1.18, "bulk_modulus_gpa": 141.989, "shear_modulus_gpa": 93.754, "hse06_gap_between_levels_at_gamma_ev": 0.388, "failures": ["It gave no response to a field. The electrons didn't reach self-consistency."], "structure_from_the_learned_potential": {"cubic_cell_side_angstrom": 10.199, "positions_angstrom": {"B": [[5.764, 9.729, 7.275], [3.487, 9.678, 4.746], [2.238, 6.676, 6.302], [5.805, 0.458, 8.766], [0.992, 2.427, 1.229], [7.99, 6.223, 5.403], [6.091, 3.254, 5.604], [8.318, 10.079, 5.361], [3.737, 6.807, 5.566], [0.29, 1.451, 0.04], [1.54, 0.415, 0.807], [7.238, 9.462, 0.657], [5.611, 9.479, 0.031], [4.939, 8.057, 9.526], [6.807, 9.514, 6.003], [8.39, 9.926, 3.634], [6.942, 7.71, 5.396], [9.698, 9.355, 6.07], [8.558, 1.446, 2.764], [8.605, 4.701, 1.182], [5.56, 4.331, 7.534], [3.933, 9.007, 0.447], [4.829, 6.714, 6.866], [7.942, 7.082, 6.739], [7.7, 7.731, 8.303], [6.368, 8.013, 6.975], [3.626, 3.628, 5.876], [0.638, 2.378, 8.799], [2.731, 10.101, 9.926], [3.289, 7.751, 7.148], [3.934, 7.985, 4.126], [1.946, 1.418, 2.255], [9.573, 7.756, 6.805], [9.616, 1.096, 8.867], [2.28, 4.366, 3.781], [8.097, 8.853, 9.475], [7.21, 4.535, 9.451], [2.253, 5.745, 9.359], [4.815, 4.106, 3.621], [3.175, 1.165, 0.913], [9.645, 0.047, 2.789], [1.034, 9.987, 2.399], [2.788, 8.276, 5.508], [1.999, 6.887, 8.069], [0.047, 1.108, 1.655], [0.632, 6.403, 7.007], [7.772, 3.128, 7.466], [4.816, 8.218, 7.795], [6.138, 4.719, 1.461], [9.233, 7.549, 9.371], [2.26, 2.536, 7.972], [9.391, 2.43, 7.753], [6.272, 8.854, 8.783], [0.372, 7.519, 8.311], [7.048, 9.249, 4.367]], "N": [[9.803, 5.247, 1.909], [6.847, 3.956, 8.186], [7.444, 4.42, 1.989], [6.049, 3.662, 4.229], [5.05, 5.632, 7.835], [2.241, 4.831, 2.397], [0.106, 4.981, 7.184], [3.448, 5.537, 10.148], [0.987, 4.414, 4.481], [7.358, 2.807, 6.137], [1.083, 5.029, 9.85], [2.42, 3.314, 6.676], [8.6, 2.56, 3.734], [8.489, 5.311, 4.44], [0.447, 7.148, 3.761], [4.928, 4.658, 2.275], [10.023, 2.285, 6.272], [6.137, 5.087, 0.075], [3.549, 3.976, 4.41], [8.59, 4.526, 9.933], [4.973, 3.528, 6.466]], "Si": [[0.827, 3.818, 6.113], [0.786, 0.712, 6.072], [3.59, 5.563, 1.66], [2.171, 0.354, 8.03], [10.037, 4.357, 8.817], [4.954, 6.09, 9.492], [7.674, 0.873, 9.438], [7.157, 1.28, 1.393], [1.053, 4.381, 1.247], [4.961, 0.463, 1.616], [3.462, 7.802, 2.124], [10.062, 5.532, 3.703], [3.88, 1.632, 9.168], [0.755, 7.892, 5.275], [3.809, 9.777, 6.713], [9.561, 7.143, 1.118], [2.042, 0.644, 4.065], [9.801, 9.368, 8.202], [6.07, 7.427, 3.638], [7.631, 3.978, 3.624], [8.528, 1.869, 5.305], [7.875, 8.437, 2.223], [5.183, 9.717, 3.754], [1.154, 7.984, 2.303]]}}, "structure_relaxed_by_dft": {"cubic_cell_side_angstrom": 10.199, "positions_angstrom": {"B": [[5.741, 9.742, 7.251], [3.49, 9.674, 4.667], [2.255, 6.626, 6.334], [5.792, 0.451, 8.768], [0.913, 2.456, 1.211], [8.021, 6.234, 5.454], [6.096, 3.261, 5.617], [8.302, 10.116, 5.34], [3.725, 6.777, 5.56], [0.244, 1.444, 0.033], [1.558, 0.454, 0.839], [7.267, 9.498, 0.722], [5.651, 9.451, 0.008], [4.907, 8.057, 9.536], [6.792, 9.463, 6.014], [8.512, 9.689, 3.708], [6.962, 7.683, 5.418], [9.684, 9.362, 6.032], [8.585, 1.58, 2.679], [8.604, 4.706, 1.192], [5.55, 4.308, 7.558], [3.951, 9.061, 0.489], [4.836, 6.699, 6.845], [7.997, 7.105, 6.765], [7.672, 7.788, 8.304], [6.341, 7.997, 6.988], [3.631, 3.618, 5.883], [0.642, 2.375, 8.833], [2.693, 10.082, 9.914], [3.321, 7.736, 7.102], [3.939, 7.967, 4.063], [1.9, 1.413, 2.24], [9.606, 7.762, 6.778], [9.607, 1.112, 8.842], [2.291, 4.345, 3.785], [8.084, 8.881, 9.484], [7.193, 4.526, 9.473], [2.255, 5.731, 9.338], [4.816, 4.121, 3.638], [3.248, 1.016, 0.892], [9.573, 0.168, 2.783], [0.982, 9.996, 2.448], [2.828, 8.278, 5.475], [1.992, 6.872, 8.062], [0.076, 1.129, 1.674], [0.632, 6.415, 6.982], [7.772, 3.137, 7.493], [4.787, 8.221, 7.794], [6.141, 4.737, 1.476], [9.224, 7.584, 9.38], [2.281, 2.506, 8.01], [9.388, 2.484, 7.793], [6.209, 8.807, 8.706], [0.393, 7.543, 8.308], [7.061, 9.237, 4.371]], "N": [[9.812, 5.25, 1.919], [6.824, 3.922, 8.222], [7.449, 4.43, 2.002], [6.056, 3.677, 4.243], [5.057, 5.623, 7.83], [2.248, 4.815, 2.402], [0.105, 4.985, 7.174], [3.444, 5.473, 10.128], [0.996, 4.401, 4.483], [7.373, 2.834, 6.147], [1.071, 5.022, 9.841], [2.425, 3.28, 6.688], [8.616, 2.589, 3.728], [8.515, 5.331, 4.455], [0.488, 7.147, 3.765], [4.931, 4.694, 2.293], [10.019, 2.298, 6.284], [6.14, 5.119, 0.091], [3.555, 3.96, 4.419], [8.584, 4.526, 9.943], [4.972, 3.509, 6.481]], "Si": [[0.844, 3.815, 6.119], [0.772, 0.716, 6.101], [3.581, 5.568, 1.645], [2.173, 0.284, 7.99], [10.0, 4.399, 8.812], [4.934, 6.083, 9.488], [7.662, 0.878, 9.432], [7.156, 1.384, 1.346], [1.053, 4.385, 1.248], [5.048, 0.452, 1.601], [3.402, 7.808, 2.071], [10.082, 5.535, 3.713], [3.888, 1.587, 9.132], [0.808, 7.879, 5.282], [3.818, 9.762, 6.651], [9.542, 7.13, 1.104], [2.025, 0.654, 4.061], [9.778, 9.393, 8.189], [6.059, 7.392, 3.676], [7.634, 4.022, 3.647], [8.536, 1.899, 5.307], [7.809, 8.338, 2.254], [5.223, 9.749, 3.758], [1.112, 8.006, 2.292]]}}, "notes_on_the_results": {"known_limit": "A later test found that the cells of amorphous B₅₅Si₂₄N₂₁ at 2.446 g/cm³ (a packing of 91) have partly unmixed. On average, N is 39% of the atoms in a cell's richer half and 3% in the other, where a random mix would give about 28% and 14%. The means over the cells may therefore depend on their size, and needn't be a uniform film's. "}, "run_times": ["melt and quenches on learned NEPs in LAMMPS, and an anneal on PET-MAD-S 1.6, 6 runs (100 atoms): 4,373 to 6,270 s each on 4 vCPUs (AMD EPYC, Intel Xeon).", "r²SCAN+rVV10 relaxation in VASP, 6 runs (100 atoms): 474 to 744 s each on 16 vCPUs (AMD EPYC, Intel Xeon).", "r²SCAN response to a field in VASP (100 atoms): 1,481 s on 16 vCPUs (Intel Xeon).", "r²SCAN+rVV10 force constants in VASP (100 atoms): 449 s on 16 vCPUs (Intel Xeon).", "r²SCAN+rVV10 elastic constants in VASP, 6 runs (100 atoms): 659 to 1,401 s each on 16 vCPUs (AMD EPYC, Intel Xeon).", "HSE06 levels in VASP, 4 runs (100 atoms): 60 to 103 s each on 16 vCPUs (AMD EPYC).", "r²SCAN optical spectrum in VASP, 4 runs (100 atoms): 214 to 312 s each on 16 vCPUs (AMD EPYC).", "r²SCAN response to a field in VASP, with no result, 3 runs: 1,584 to 3,351 s each on 16 vCPUs (AMD EPYC, Intel Xeon)."]}